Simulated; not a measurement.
{"formula": "K2Fe2O(BO3)2", "space_group": "P321", "property": "band gap and magnetic moments under pressure", "method": {"name": "r²SCAN+U (U = 2.5 eV on Fe), from cells of slightly less and more volume with the shape and atoms relaxed, at 0 K", "program": "dft", "known_error": "In our tests of r²SCAN on nine mostly stiff crystals without moments, the gap's dE/d ln V was on average 1.0 eV from the measured one and its dE/dP 7 meV per GPa, though a soft crystal's error per GPa can be many times that, and those tests say nothing of a magnet's slopes."}, "notes": ["The remaining notes are on the crystal's structure and ground state.", "In our tests on oxides, the gap in r²SCAN with a U missed measured ones by 0.5 eV on average, and was about as often too wide as too narrow.", "r²SCAN+U can choose the wrong magnetic order, or give one to a crystal that really has none."], "caution": "Some of these results are doubtful; see the notes after them.", "structure": {"cell": {"a": 8.771, "c": 8.58}, "sites": [["K", "3e", 0.3491, 0, 0], ["K", "3f", 0.3226, 0, 0.5], ["Fe", "2c", 0, 0, 0.2112], ["Fe", "2d", "1/3", "2/3", 0.3071], ["Fe", "2d", "1/3", "2/3", 0.731], ["B", "6g", 0.001, 0.6658, 0.7583], ["O", "1a", 0, 0, 0], ["O", "2d", "1/3", "2/3", 0.519], ["O", "6g", 0.0703, 0.8394, 0.2804], ["O", "6g", 0.1009, 0.5863, 0.2411], ["O", "6g", 0.1763, 0.7417, 0.7973]], "relaxed_in": "r²SCAN+U (U = 2.5 eV on Fe)", "starting_structure": "a measured one from the Crystallography Open Database"}, "values": {"gap_slope_with_pressure_meV_per_GPa": 4.4, "gap_slope_with_log_volume_eV": -0.2, "least_direct_gap_slope_with_log_volume_eV": -0.27, "log_moment_slope_with_log_volume": 0.04, "hydrostatic_bulk_modulus_GPa": 45.4}, "ground_state": {"method": "r²SCAN+U", "program": "dft", "energy_above_hull_meV_per_atom": 18, "band_gap_eV": 3.34, "magnetic_order": "ferrimagnetic"}, "notes_on_the_results": {"notes": ["With 2% less and more volume (steps of 0.02 in ln V), and the shape and atoms relaxed, in the same magnetic order, the pressure changes by +0.95 and −0.87 GPa, which is a bulk modulus of 45.4 GPa. Each 1% of volume changes a by 0.19% and c by 0.62%.", "The r²SCAN+U gap changes by +1 meV when squeezed and by −7 meV when stretched, so dE/d ln V is −0.20 eV and dE/dP is 4.4 meV per GPa. The two sides differ, so that slope is rough.", "The least direct gap changes by +4 meV when squeezed and by −7 meV when stretched, so its dE/d ln V is −0.27 eV and its dE/dP is 6.0 meV per GPa.", "The integral of the spin density's size, which is 0.73 μB per atom, changes by −0.07% when squeezed and by +0.08% when stretched, so d ln m/d ln V is 0.04.", "A slope of under 1 eV in the volume is within the method's error, so even its sign is unsure.", "The remaining notes are on the crystal's structure and ground state.", "Its opposed Fe moments are equal, as in an antiferromagnet, and it counts as ferrimagnetic only because no symmetry relates their sites."]}, "run_times": {"this_property": ["r²SCAN+U relaxation in a fixed cell, 5 runs (39 atoms, 81 k-points, spin-polarised): from 72 s (3 steps) to 5.0 min (6 steps) on 16 vCPUs, summing to 11 min.", "r²SCAN+U single point with band energies, 3 runs (39 atoms, 81 k-points, bands at 17 k-points, spin-polarised): 37 to 52 s each on 16 vCPUs (AMD EPYC), summing to 2.3 min.", "Together these used 3.6 vCPU-hours."]}}